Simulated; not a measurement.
{"material": "amorphous Si₆₈Ge₁₇Al₁₅ oxide", "family": "silicate glasses and oxynitrides", "design": {"base": "Si", "second": "Ge", "second_percent": 17, "third": "Al", "third_percent": 15, "fourth": null, "fourth_percent": 0, "nitrogen": 0}, "nominal_atomic_percent": {"Al": 5.13, "Ge": 5.81, "O": 65.81, "Si": 23.25}, "method": "One cell of this glass, which learned potentials quenched from the melt and DFT then relaxed. One cell's values scatter about the glass's. Springs kept the hot anions from pairing. So fast a quench leaves more disorder than a real glass has, and the composition may really crystallise or unmix. VASP then calculated the cells in r²SCAN+rVV10 at one k-point, without spin. A cell counts as relaxed if no force is over 0.15 eV/Å. A learned potential proposes how the ions follow a strain or a field, and directions in which it slides are pinned. That can leave one cell's modulus a fifth too high. The moduli are Voigt's averages, an upper bound. Neighbours are counted within 1.32 times the cation's usual distance to its three nearest anions, and their means are over the cations. The mean bond length averages each kind of bond's median. The formation energy is from the elements' crystals and molecules, whose runs had their own cutoff and k-meshes, with no correction. The electrons' responses are plain r²SCAN's. The spectrum is of independent electrons on a finer mesh, with the empty bands raised by HSE06's shift. Tauc's line is fitted where α is 30,000 to 100,000 per cm, and no gap is given where it ends well below the cells' lowest transitions. The index is at 633 nm, from ε∞ in a finite field, with that spectrum's dispersion.", "check_against_measurements": {"summary": "Against measurements on dense films and bulk glasses of oxides and oxynitrides, this method's mean error, and its root-mean-square error in a change, were: density 1% low and 5% (45 cases); Young's modulus 18% low and 21% (29 cases); index 1% high and 3% (34 cases); dielectric constant κ 3% low and 37% (76 cases); Tauc gap 13% low and 23% (31 cases, and 1 with no value). Over amorphous materials of all sorts, they were 1% high and 2% for 50 bond lengths, and 1% high and 13% for 53 coordination numbers. No formation energy or thermal conductivity was compared.", "properties": {"density": {"bar": "met", "least_change_taken_as_resolved": "12%"}, "Young's modulus": {"bar": "missed, with an error in a change of 21% (23% among films), against a bar of 11% and 64% for predicting no change", "least_change_taken_as_resolved": "26%"}, "refractive index": {"bar": "missed, with an error in a change of 4.1% among films, against a bar of 3.5% and 19% for predicting no change", "least_change_taken_as_resolved": "7%"}, "dielectric constant κ": {"bar": "missed, with an error in a change of 37% (45% among films), against a bar of 15% and 90% for predicting no change", "least_change_taken_as_resolved": "57%"}, "Tauc gap": {"bar": "missed, with an error in a change of 23%, against a bar of 9% and 39% for predicting no change", "least_change_taken_as_resolved": "26%"}, "mean bond length": {"bar": "missed, with an error in a change of 2.7% among films, against a bar of 2% and 22% for predicting no change", "least_change_taken_as_resolved": "4%"}, "mean coordination number": {"bar": "missed, with an error in a change of 13% (15% among films), against a bar of 10% and 69% for predicting no change", "least_change_taken_as_resolved": "17%"}}}, "atoms_in_the_cell": {"Al": 4, "Ge": 6, "O": 64, "Si": 23}, "density_g_per_cm3": 2.714, "youngs_modulus_gpa": 63.772, "mean_coordination": 4.03, "mean_bond_length_angstrom": 1.661, "formation_energy_ev_per_atom": -2.724, "bulk_modulus_gpa": 37.191, "shear_modulus_gpa": 26.26, "failures": [], "structure_from_the_learned_potential": {"cubic_cell_side_angstrom": 11.103, "positions_angstrom": {"Al": [[4.042, 10.101, 7.69], [6.564, 4.419, 4.11], [3.279, 2.29, 7.061], [6.03, 9.214, 2.678]], "Ge": [[10.146, 7.261, 4.163], [10.208, 0.761, 5.438], [8.172, 2.835, 6.265], [10.832, 3.505, 0.698], [3.036, 10.102, 10.679], [4.468, 4.768, 5.822]], "O": [[0.626, 7.054, 4.908], [0.19, 7.7, 1.525], [1.738, 5.513, 3.212], [2.562, 0.59, 2.935], [4.237, 9.663, 3.246], [7.837, 3.457, 4.731], [3.718, 9.728, 5.995], [7.661, 6.701, 7.593], [1.833, 2.393, 8.048], [2.956, 10.605, 9.056], [1.708, 9.721, 4.266], [2.456, 4.082, 9.893], [7.448, 3.616, 11.033], [1.161, 9.307, 10.85], [4.672, 8.555, 8.342], [7.022, 9.262, 4.079], [3.848, 8.573, 10.877], [5.767, 10.767, 1.801], [9.601, 9.386, 0.522], [10.299, 6.707, 7.462], [1.071, 3.302, 1.773], [4.061, 6.215, 9.857], [5.057, 3.464, 4.597], [8.737, 11.078, 4.939], [4.848, 3.944, 10.908], [7.564, 0.233, 11.004], [10.84, 5.243, 0.536], [0.053, 7.011, 9.861], [7.017, 1.629, 6.835], [7.673, 8.888, 10.051], [7.065, 1.947, 1.865], [5.825, 5.674, 5.204], [8.314, 10.791, 2.401], [3.156, 7.6, 4.337], [9.001, 8.943, 7.013], [8.25, 4.08, 7.444], [0.031, 9.278, 8.558], [9.09, 5.441, 9.401], [8.875, 6.948, 0.566], [0.513, 10.393, 1.989], [3.039, 2.04, 5.344], [0.177, 2.76, 10.271], [7.067, 4.486, 2.439], [2.279, 7.854, 8.878], [9.023, 10.841, 8.804], [10.823, 10.894, 6.735], [9.372, 3.099, 1.546], [4.291, 3.753, 7.211], [3.251, 3.36, 2.932], [9.818, 2.257, 6.191], [0.206, 0.854, 4.106], [4.493, 0.889, 7.493], [8.886, 6.908, 5.294], [2.949, 5.203, 1.031], [2.828, 5.408, 5.587], [6.413, 10.878, 8.676], [0.39, 4.653, 8.489], [3.533, 0.069, 0.804], [6.026, 2.317, 9.218], [9.857, 6.11, 2.889], [7.007, 8.468, 1.452], [6.436, 4.965, 9.102], [9.731, 8.923, 3.667], [4.792, 1.276, 3.305]], "Si": [[2.233, 4.345, 2.211], [3.903, 2.41, 4.049], [1.211, 10.96, 3.352], [3.212, 9.195, 4.587], [8.227, 8.414, 0.416], [0.011, 9.226, 1.039], [7.217, 0.421, 1.469], [6.179, 3.688, 10.059], [7.824, 5.297, 8.384], [6.02, 1.24, 8.031], [3.829, 7.748, 9.431], [8.449, 9.959, 3.814], [7.749, 3.376, 1.502], [2.077, 6.39, 4.519], [1.213, 3.401, 9.129], [10.537, 5.884, 8.836], [7.675, 10.466, 9.634], [9.961, 10.015, 7.764], [4.085, 0.117, 2.396], [0.882, 8.319, 9.464], [8.936, 7.338, 6.843], [10.21, 6.467, 1.345], [3.57, 4.898, 10.676]]}}, "structure_relaxed_by_dft": {"cubic_cell_side_angstrom": 11.064, "positions_angstrom": {"Al": [[4.057, 10.063, 7.657], [6.547, 4.426, 4.106], [3.265, 2.268, 7.042], [6.0, 9.169, 2.663]], "Ge": [[10.102, 7.232, 4.157], [10.183, 0.779, 5.421], [8.149, 2.841, 6.23], [10.796, 3.475, 0.698], [3.027, 10.07, 10.639], [4.46, 4.748, 5.832]], "O": [[0.615, 7.032, 4.917], [0.205, 7.672, 1.523], [1.713, 5.473, 3.22], [2.568, 0.602, 2.937], [4.219, 9.617, 3.226], [7.82, 3.433, 4.681], [3.711, 9.686, 5.972], [7.6, 6.714, 7.583], [1.815, 2.363, 8.016], [2.969, 10.581, 9.014], [1.694, 9.685, 4.25], [2.413, 4.073, 9.861], [7.419, 3.608, 10.996], [1.169, 9.275, 10.805], [4.688, 8.524, 8.315], [6.992, 9.23, 4.066], [3.846, 8.544, 10.847], [5.751, 10.726, 1.789], [9.568, 9.349, 0.51], [10.233, 6.686, 7.431], [1.076, 3.263, 1.77], [4.047, 6.182, 9.827], [5.052, 3.461, 4.599], [8.705, 11.06, 4.933], [4.801, 3.894, 10.865], [7.54, 0.238, 10.96], [10.827, 5.213, 0.529], [0.071, 6.97, 9.823], [7.004, 1.627, 6.801], [7.648, 8.849, 10.0], [7.027, 1.953, 1.865], [5.825, 5.663, 5.226], [8.298, 10.761, 2.393], [3.139, 7.557, 4.312], [8.968, 8.933, 6.962], [8.198, 4.104, 7.39], [0.023, 9.236, 8.528], [9.037, 5.427, 9.375], [8.856, 6.908, 0.558], [0.516, 10.364, 1.977], [3.022, 2.045, 5.326], [0.16, 2.717, 10.232], [7.026, 4.505, 2.428], [2.291, 7.834, 8.833], [8.998, 10.822, 8.767], [10.812, 10.863, 6.703], [9.333, 3.097, 1.553], [4.281, 3.726, 7.218], [3.274, 3.353, 2.908], [9.803, 2.274, 6.187], [0.21, 0.877, 4.082], [4.481, 0.883, 7.447], [8.819, 6.873, 5.268], [2.927, 5.198, 1.036], [2.817, 5.383, 5.597], [6.388, 10.83, 8.631], [0.359, 4.616, 8.444], [3.518, 0.08, 0.801], [6.011, 2.297, 9.187], [9.831, 6.073, 2.883], [6.975, 8.421, 1.441], [6.389, 4.951, 9.076], [9.705, 8.901, 3.666], [4.799, 1.263, 3.315]], "Si": [[2.225, 4.321, 2.21], [3.904, 2.403, 4.039], [1.211, 10.933, 3.337], [3.198, 9.151, 4.566], [8.198, 8.37, 0.406], [0.019, 9.197, 1.028], [7.197, 0.43, 1.465], [6.145, 3.667, 10.026], [7.77, 5.3, 8.357], [6.004, 1.234, 7.99], [3.838, 7.716, 9.4], [8.418, 9.933, 3.811], [7.712, 3.382, 1.507], [2.056, 6.354, 4.524], [1.187, 3.371, 9.091], [10.486, 5.859, 8.801], [7.651, 10.429, 9.592], [9.933, 9.992, 7.728], [4.086, 0.119, 2.387], [0.889, 8.284, 9.421], [8.873, 7.327, 6.812], [10.191, 6.434, 1.341], [3.539, 4.873, 10.642]]}}, "run_times": ["melt and quench on the learned potential PET-MAD-S 1.6 (with VASP's single points, to correct its pressure), 6 runs (97 to 102 atoms): 6,346 to 8,531 s each on 4 vCPUs (AMD EPYC).", "r²SCAN+rVV10 relaxation in VASP, 6 runs (97 to 102 atoms): 377 to 26,385 s each on 16 vCPUs (AMD EPYC, Intel Xeon).", "r²SCAN response to a field in VASP, 4 runs (97 to 102 atoms): 741 to 1,053 s each on 16 vCPUs (AMD EPYC, Intel Xeon).", "r²SCAN+rVV10 force constants in VASP, 4 runs (97 to 102 atoms): 602 to 1,465 s each on 16 vCPUs (AMD EPYC, Intel Xeon).", "r²SCAN+rVV10 elastic constants in VASP, 5 runs (97 to 102 atoms): 1,114 to 2,651 s each on 16 vCPUs (AMD EPYC, Intel Xeon).", "HSE06 levels in VASP, 4 runs (97 to 102 atoms): 105 to 185 s each on 16 vCPUs (AMD EPYC, Intel Xeon).", "r²SCAN optical spectrum in VASP, 4 runs (97 to 102 atoms): 299 to 505 s each on 16 vCPUs (AMD EPYC, Intel Xeon).", "r²SCAN response to a field in VASP (again, by damped steps, as the Born charges had missed their sum rule) (99 atoms): 1,381 s on 16 vCPUs (AMD EPYC).", "r²SCAN+rVV10 elastic constants in VASP, with no result as it passed its time limit: 39,604 s on 16 vCPUs (AMD EPYC)."]}